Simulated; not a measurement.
{"fragment": "CH3", "formula": "CH3", "covered_by": "CHC*, 4 in the cell, or 4.0 a nm²", "face": "Rh(111)", "about": "Part of a network of reactions for the thermal atomic layer deposition of Rh on itself. The slab was cut from the crystal at rev-vdW-DF2's lattice (a = 3.811 Å), and is 6.6 Å thick, with its lowest 50% of atoms held. In rev-vdW-DF2's tests of this slab with Cl, CO and an adatom, a finer k-mesh than the energies' moved an energy of adsorption by up to 0.01 eV (0.6%), a wider cell (where the site was the same) by 0.04 eV (2.1%), and more held layers by 0.06 eV (3.0%), where the percentages are of those energies' mean size. The clean slab has no moment in rev-vdW-DF2, but r²SCAN+rVV10 has a magnetic state that is 3 meV an atom lower, which isn't used.", "method": "Plane-wave PAW DFT in our DFT code. rev-vdW-DF2 made the structures and vibrations, from starts that learned potentials proposed, and r²SCAN+rVV10, optB88-vdW and RPBE are single points on those structures. optB88-vdW is close kin to rev-vdW-DF2, so their agreement shows little. RPBE has no dispersion, so it binds large fragments too weakly, to the slab and to each other. A star marks what is adsorbed. Energies are electronic, with no zero-point energy unless they say so. PET-MAD ran with D3 dispersion. The slab is Rh64, with its lowest 32 atoms held, in a cell of 1.01 nm² by 22.5 Å, with a dipole correction. Its k-mesh is 2×2 shifted for structures and 3×3 shifted for energies, which are extrapolated from a Gaussian smearing of 0.2 eV. Each energy had a search for lower electronic states. rev-vdW-DF2's also tested for a magnet, and the other methods have spin only where it found one. In a bond or a structure the slab's atoms are marked (s) and the layer's (l), and z is from the slab's highest atom under the layer alone. Atoms count as bonded within 1.22 times the sum of their covalent radii plus 0.1 Å, and hollows of different stacking aren't told apart. Wavenumbers are with the slab held still, so by the reduced mass the stretch of a bond to one of its atoms is too low, by up to about half where that atom is much the lighter. The layer is held still too, so the stretch of a heavy atom's bond to one of its light atoms can be several times too low. The layer's copies are spectators, and whatever the equation names is added to them. Every structure has that same count, which stay whole on the slab but are arranged anew, and its energy is taken against the layer alone, as its own search arranged it, which needn't be the lowest way. What is added can squeeze the spectators into the rest of a small cell, which can cost more than on a wide face at this coverage. Only a metal atom that is added, bare or in a complex, may bond to spectators, and not if one of its ligands is their like. Any other bond to one counts as another species, and so as another step. Whether such a layer would form, or last at a process's temperature, isn't tested here.", "the_layer_alone_in_rev-vdW-DF2": {"copies_by_their_bonds": {"C to 2 Rh; C to 3 Rh": 2, "C to 3 Rh (×2)": 2}, "it_rebuilds_the_face": "It moves atoms of the slab by up to about 0.9 Å."}, "known_errors": ["Against 9 binding energies of H, O and small molecules on Ru, Rh and Ir, derived from measurements, the mean absolute error was 0.33 eV (29% of the mean size) in rev-vdW-DF2, 0.49 (43%) in r²SCAN+rVV10, 0.33 (29%) in optB88-vdW and 0.29 (25%) in RPBE. In rev-vdW-DF2, all of them were too strong. RPBE's error is mostly that of NH₃ and two alkanes, which it binds too weakly or not at all. In rev-vdW-DF2, 7 differences between them of over 0.2 eV (0.61 on average) were 25% off, and 100% had the right sign. So rev-vdW-DF2 missed our pass mark (0.2 eV and 25%, with differences under 50% off and 85% right in sign). Trends between faces are barely tested. No measured case had a halogen, a precursor or a large ligand, or was on Mo or a compound.", "That check is of clean faces. Among spectators only two values were checked, water's binding among O on Ru and CO's barrier to burning among O on Rh (with 0.44 of a layer, against the measured 0.5), and the mean absolute error was 0.18 eV (20% of the mean size) in rev-vdW-DF2, 0.33 (37%) in r²SCAN+rVV10, 0.18 (21%) in optB88-vdW and 0.27 (30%) in RPBE. These are too few for a pass.", "A lower arrangement may exist. A fragment that is no step's reactant has seldom had such a start.", "Of 161 random states and tops on covered faces, a search twice as long from another seed found one lower by over 0.1 eV for 29 (18%), by 1.12 eV at most, and only a higher one for 25. It found one for 1 of the 2 that had none.", "In 14 random cases with no spin in the narrower cells, VASP's r²SCAN+rVV10 gave the saddles' heights over their two ends within 0.008 eV of this program's on average (1.0% of their mean size), and 0.04 eV at worst."], "search": "The learned potential PET-MAD relaxed 56 starts, and then 32 changes to the lowest. Some were set aside, as a spectator broke up (1 start). Another learned potential relaxed the lowest again. DFT relaxed 5 of the proposed structures.", "reaction": "CH3(g) → CH3*", "its_energy_eV": {"covered": {"rev-vdW-DF2": -1.97, "r²SCAN+rVV10": -1.91, "optB88-vdW": -1.96, "RPBE": -1.31, "range": "0.66 eV, 37% of their mean size (0.06 eV without RPBE)", "signs": "agree"}, "clean": {"rev-vdW-DF2": -2.13, "r²SCAN+rVV10": -2.13, "optB88-vdW": -1.99, "RPBE": -1.41}}, "rise_from_the_clean_face_eV": {"rev-vdW-DF2": 0.16, "r²SCAN+rVV10": 0.23, "optB88-vdW": 0.03, "RPBE": 0.1, "range": "0.20 eV, 154% of their mean size (0.20 eV without RPBE)", "signs": "too near zero to tell"}, "in_rev-vdW-DF2": {"bonded": "C to 1 Rh", "bonded_on_the_clean_face": "C to 3 Rh", "bonds_to_the_slab_Å": {"C1–Rh(s)": [2.09]}, "own_bonds_Å": {"C1–H2": 1.1, "C1–H3": 1.1, "C1–H4": 1.1}, "bader_charge_e": -0.13, "bader_charges_e": {"C1": -0.14, "H2": -0.0, "H3": 0.0, "H4": 0.0}, "work_function_eV": {"the_layer_alone": 4.68, "with_it": 4.68}, "wavenumbers_cm-1": "161 161 230 454 686 696 1117 1384 1393 2924 3021 3025", "to_the_nearest_spectators_Å": ["C1–C(l) 3.28", "C1–C(l) 3.30", "C1–C(l) 3.42"], "structure_Å": "C1 0.00 0.00 1.37; H2 -0.01 1.04 1.74; H3 0.90 -0.53 1.73; H4 -0.91 -0.52 1.70; Rh(s) 0.06 0.02 -0.72; C(l) 2.81 1.54 0.70; C(l) 0.18 -3.22 0.67; C(l) -2.72 1.98 0.78"}, "notes_on_the_results": {"doubts": ["CH3*, with the layer, moves an atom of the slab by about 0.98 Å, so it doesn't simply lie on the face as that was cut."]}, "run_times": ["a search for a fragment's layers with the learned potential PET-MAD (97 atoms): 1,938 s on 16 vCPUs (AMD EPYC).", "anneals by molecular dynamics, and relaxations with a learned potential, and not DFT (76 atoms): 111 s on one shared H100.", "relaxations with a learned potential, and not DFT, 2 runs (76 to 80 atoms): 1 to 2 s each on one shared H100.", "rev-vdW-DF2 relaxation of a slab in our DFT code, 10 runs (76 to 80 atoms): 57 to 532 s each on 16 vCPUs (AMD EPYC, Intel Xeon).", "rev-vdW-DF2 single point on a slab in our DFT code, with a search for lower electronic states, 6 runs (76 to 80 atoms): 22 to 731 s each on 16 vCPUs (AMD EPYC, Intel Xeon).", "a search for a fragment's poses with the learned potential PET-MAD (68 atoms): 104 s on 16 vCPUs (AMD EPYC).", "a search for a fragment's poses among spectators with the learned potential PET-MAD (80 atoms): 372 s on 16 vCPUs (Intel Xeon).", "r²SCAN+rVV10 single point on a slab in our DFT code, with a search for lower electronic states, 3 runs (76 to 80 atoms): 105 to 631 s each on 16 vCPUs (AMD EPYC, Intel Xeon).", "optB88-vdW single point on a slab in our DFT code, with a search for lower electronic states, 3 runs (76 to 80 atoms): 50 to 76 s each on 16 vCPUs (AMD EPYC, Intel Xeon).", "RPBE single point on a slab in our DFT code, with a search for lower electronic states, 3 runs (76 to 80 atoms): 51 to 118 s each on 16 vCPUs (AMD EPYC, Intel Xeon).", "rev-vdW-DF2 force constants of an adsorbate by finite differences in our DFT code (80 atoms): 459 s on 16 vCPUs (AMD EPYC)."]}